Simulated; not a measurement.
{"formula": "Fe4NiPt", "space_group": "Pmmm", "property": "orbital make-up of the electronic states", "method": {"name": "r²SCAN, with Löwdin's projections of the states", "program": "our DFT code", "known_error": "In our tests on 61 crystals, our DFT code and VASP agreed within 0.05 eV on a centre and 1 point on a share nine times in ten, but another choice of orbitals often changes a share by 10 to 60% of itself, and typically moves a centre by 0.1 eV, or by 0.3 for an early metal's d and 0.7 for a metal's p."}, "notes": ["Our DFT code projects the states on free atoms' orbitals, made orthogonal by Löwdin's method, and our own script averages over energy, so counts and shares are approximate.", "A shell's centre is the mean energy of the middle 80% of its filled states, over all its element's atoms, and its marks are the means around their 10% and 90% points. Its count includes its share of the bonds, so a formally empty shell has one too.", "Energies are from the Fermi level, and states are counted down to −12 eV. A shell may have gaps between its marks, so its centre is a mean and needn't be a level. Weight in a distant band can pull a mark far out, and the centre too.", "Densities of states are of both spins, and are converged to about 5%, except beside narrow peaks and in dips. Those at the Fermi level are averaged over about 0.1 eV, so beside a steep edge they take in its tail.", "The rest of the states lies in shells that aren't named, such as most elements' outer s, or in no orbital, as between the atoms. Most metals' empty p shells aren't projected on, so their neighbours' counts and shares take in part of that weight.", "These states are calculated without spin–orbit coupling, which would split Pt 5d.", "The remaining notes are on the crystal's structure and ground state.", "r²SCAN puts the magnetic metals Cr, Fe and Co too low in energy beside many of their compounds, so one that has been made can seem unstable, most of all where that element is among its competing phases.", "r²SCAN can give a metal moments that are too large, or that the real one lacks, and can choose the wrong order."], "values": {"filled_shells": {"Fe 3d": {"electrons_per_atom": 6.7, "centre_eV": -3.1, "lower_mark_eV": -5.2, "upper_mark_eV": -1.1}, "Ni 3d": {"electrons_per_atom": 8.8, "centre_eV": -2.6, "lower_mark_eV": -4.4, "upper_mark_eV": -1.2}, "Pt 5d": {"electrons_per_atom": 9.0, "centre_eV": -4.04, "lower_mark_eV": -6.2, "upper_mark_eV": -1.6}}, "states_at_the_fermi_level_per_eV_per_atom": 0.57, "mean_states_per_eV_per_atom_in_ranges_from_the_fermi_level": {"−1.5 to 0 eV": 0.83, "−0.3 to 0 eV": 0.65, "0 to 0.3 eV": 0.56, "0 to 1.5 eV": 0.85}, "shares_at_the_fermi_level_percent": {"Fe 3d": 61, "Ni 3d": 12, "Pt 5d": 8, "the rest": 20}, "states_at_the_fermi_level_per_eV_per_atom_of_its_element": {"Fe 3d": 0.52, "Ni 3d": 0.42, "Pt 5d": 0.26}}, "structure": {"cell": {"a": 2.711, "b": 3.223, "c": 8.578}, "sites": [["Fe", "2q", 0, 0, 0.3181], ["Fe", "2t", 0.5, 0.5, 0.1575], ["Ni", "1a", 0, 0, 0], ["Pt", "1h", 0.5, 0.5, 0.5]], "relaxed_in": "r²SCAN", "starting_structure": "a calculated one from the Alexandria database"}, "ground_state": {"method": "r²SCAN", "program": "our DFT code", "energy_above_hull_meV_per_atom": 61, "magnetic_order": "ferromagnetic"}, "notes_on_the_results": {"notes": ["Within 1.5 eV of the Fermi level the density of states, per eV and atom and averaged over about 0.1 eV, is highest (1.67) at −1.40 eV. Within 1.5 eV of the Fermi level it is lowest (0.54) at −0.75 eV."]}, "run_times": {"this_property": ["Our DFT code, r²SCAN single point with density of states (6 atoms, 572 k-points, 3,840-point k-mesh for the density of states, spin-polarised): 25 s on 16 vCPUs (AMD EPYC)."]}}